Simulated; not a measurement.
{"formula": "Sr2RhSbO6", "space_group": "P2_1/c", "property": "relaxed structure and formation energy", "method": {"name": "r²SCAN", "program": "dft", "known_error": "On oxides and halides in our tests, it missed measured formation enthalpies by 0.07 eV per atom and volumes by 1% on average. Its competing phases and elements may have used any of our builds. Put on one zero, their energies agreed within 0.13 meV per atom in nine of ten, but about one magnetic run in fifty ended in another state."}, "notes": ["A learned potential took the relaxation's first steps, and DFT finished it. No distortion of lower symmetry was looked for, except any that an order of spins or orbitals brings, so the crystal may be unstable against one.", "The values with spin–orbit coupling rest on a further run, with no atom moved. All the others leave it out.", "The hull is built from a list of measured and predicted phases of these elements, in the same method. Most of those were relaxed by a learned potential and then loosely by DFT, which in a few left the potential's cell as it was.", "In our tests the cohesive energies of 22 transition metals missed by 0.4 eV per atom on average, and a compound carries its elements' errors in proportion.", "A label such as O1 counts that element's sites, in the structure's order.", "Through its 9 O, Sr shares faces with 1 Rh and 1 Sb, edges with 6 Sr, 3 Rh and 3 Sb, and corners with 6 Sr. Through its 6 O, Rh shares faces with 2 Sr, edges with 6 Sr, and corners with 6 Sb. Through its 6 O, Sb shares faces with 2 Sr, edges with 6 Sr, and corners with 6 Rh.", "The formation energy is relative to fcc Sr (ferromagnetic in r²SCAN, unlike the real metal; the moments lower that metal by about 8 meV per Sr atom), fcc Rh, rhombohedral Sb and O₂ molecules.", "Our list of phases has no other structure of this formula, so none was compared."], "caution": "Some of these results are doubtful; see the notes after them.", "structure": {"cell": {"a": 5.649, "b": 5.61, "c": 9.743, "beta": 125.35}, "sites": [["Sr", "4e", 0.2438, 0.0292, 0.7491], ["Rh", "2a", 0, 0, 0], ["Sb", "2d", 0.5, 0, 0.5], ["O", "4e", 0.1867, 0.2125, 0.464], ["O", "4e", 0.253, 0.7211, 0.464], ["O", "4e", 0.3238, 0.0086, 0.255]], "relaxed_in": "r²SCAN", "before_relaxation": {"source": "a calculated one from the Alexandria database", "space_group": "P2_1/c", "cell": {"a": 5.713, "b": 5.702, "c": 9.857, "beta": 125.24}, "sites": [["Sr", "4e", 0.2421, 0.0359, 0.7491], ["Rh", "2a", 0, 0, 0], ["Sb", "2d", 0.5, 0, 0.5], ["O", "4e", 0.1784, 0.2085, 0.4609], ["O", "4e", 0.253, 0.7172, 0.4604], ["O", "4e", 0.3296, 0.0129, 0.2545]]}}, "values": {"formation_energy_eV_per_atom": -2.135, "energy_above_hull_meV_per_atom": 19, "cohesive_energy_eV_per_atom": 5.0, "band_gap_eV": 0.83, "gap_is_direct": true, "least_direct_gap_eV": 0.83, "density_g_per_cm3": 6.54, "volume_Å3_per_atom": 12.59, "magnetic_order": "none", "formation_energy_with_spin_orbit_eV_per_atom": -2.133, "band_gap_with_spin_orbit_eV": 0.79, "least_direct_gap_with_spin_orbit_eV": 0.79, "dimensions_of_bonding": 3, "is_polar": false, "nearest_neighbours_Å": {"Sb–O": 1.99, "Rh–O": 2.06, "Sr–O": 2.47}, "neighbours": {"Sr": "9 O at 2.47 to 3.05 Å [1 more O at 3.19 Å]", "Rh": "6 O (2 at 2.06 and 4 at 2.07 Å) [RhO₆ octahedron]", "Sb": "6 O at 1.99 Å [SbO₆ octahedron]", "O1": "1 Sb at 1.99 Å, 1 Rh at 2.07 Å (Sb–O–Rh 158°) and 3 Sr (1 at 2.49, 1 at 2.72 and 1 at 2.80 Å)", "O2": "1 Sb at 1.99 Å, 1 Rh at 2.07 Å (Sb–O–Rh 158°) and 3 Sr (1 at 2.50, 1 at 2.72 and 1 at 2.80 Å)", "O3": "1 Sb at 1.99 Å, 1 Rh at 2.06 Å (Sb–O–Rh 158°) and 3 Sr (1 at 2.47, 1 at 2.63 and 1 at 3.05 Å)"}, "shortest_distances_of_other_pairs_Å": {"Sr–Rh": 3.3, "Sr–Sb": 3.31, "Sr–Sr": 3.94, "Rh–Sb": 3.97}, "lowest_mixture_of_other_formulas": [{"formula": "Sr2Sb2O7", "space_group": "Imma", "share_of_atoms": 0.412, "formation_energy_eV_per_atom": -2.335, "structure_is_from": "the Materials Project"}, {"formula": "SrRh2O4", "space_group": "Pnma", "share_of_atoms": 0.35, "formation_energy_eV_per_atom": -1.602, "structure_is_by_analogy": true}, {"formula": "Sr6Sb2O11", "space_group": "P1", "share_of_atoms": 0.237, "formation_energy_eV_per_atom": -2.655, "structure_is_by_analogy": true}], "energy_above_that_mixture_meV_per_atom": 19}, "notes_on_the_results": {"notes": ["No moments survive from a start with parallel spins.", "The band gap is direct, at the zone-boundary point k = (0.5, 0.5, −0.5). The conduction bands are as low at Γ, to within 0.01 eV. Here k is in the reciprocal axes of the conventional cell.", "In our tests on compounds of Rh, Ir, Pd, Pt or Au with oxygen or a halogen, so narrow a gap in r²SCAN was typically 45 to 65% narrower than HSE06's, which may itself be too wide."]}, "run_times": {"relaxation_and_ground_state": ["The learned potential PET-MAD, first guess at the structure, which DFT may not use (20 atoms): 19 s on 4 vCPUs (AMD EPYC).", "r²SCAN single point, 2 runs (20 atoms): 15 s (60 k-points) and 21 s (36 k-points, spin-polarised) on 4 vCPUs (AMD EPYC).", "r²SCAN single point, 2 runs (20 atoms): 9 s (150 k-points) and 14 s (192 k-points) on 16 vCPUs (AMD EPYC).", "r²SCAN relaxation (20 atoms, 72 k-points, 5 steps): 13 s on 16 vCPUs (AMD EPYC).", "r²SCAN single point with band energies, 3 runs (20 atoms, 96 k-points): from 11 s (bands at 17 k-points) to 14 s (bands at 29 k-points) on 16 vCPUs (AMD EPYC), summing to 39 s.", "r²SCAN+SOC single point with band energies (20 atoms, 60 k-points, bands at 10 k-points): 22 s on 16 vCPUs (AMD EPYC).", "Together these used 30 vCPU-minutes."]}}